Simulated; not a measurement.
{"formula": "Sr2CuRuO6", "space_group": "I4/m", "property": "magnetic ordering temperature, exchange couplings and magnons", "method": {"name": "r²SCAN linear response, with a classical Monte Carlo", "program": "The DFT code and UppASD 6.0.2"}, "notes": ["These values belong to the calculated collinear order, which may well not be the real one, and another order would have others.", "The spins are turned slightly, with all the electrons free to relax, and the energy is mapped on E = −Σ J e·e over pairs of unit vectors, so a positive J favours parallel spins.", "The response leaves out the U with which the crystal was relaxed.", "The Curie–Weiss temperature is much rougher than an ordering temperature, and can have the wrong sign where couplings compete.", "A coupling's neighbours are the number of such pairs that an atom of its first site has, on average.", "An element's sites are numbered as they come in the structure.", "The remaining notes are on the crystal's structure and ground state.", "r²SCAN+U can choose the wrong magnetic order, or give one to a crystal that really has none."], "caution": "Some of these results are doubtful; see the notes after them.", "values": {"curie_temperature_K": null, "mean_field_temperature_K": 108, "curie_weiss_temperature_K": 42, "model_keeps_the_order": true, "magnon_bandwidth_meV": null, "mean_spins_with_what_they_induce_μB": {"Cu": 1.05, "Ru": 2.05}, "chief_couplings": [{"pair": "Cu–Ru", "distance_Å": 3.78, "neighbours": 4, "spins": "opposed", "J_meV": -4.75}, {"pair": "Cu–Ru", "distance_Å": 4.25, "neighbours": 2, "spins": "opposed", "J_meV": 1.94}, {"pair": "Cu–Ru", "distance_Å": 8.45, "neighbours": 4, "spins": "opposed", "J_meV": 1.24}, {"pair": "Cu–Ru", "distance_Å": 8.45, "neighbours": 4, "spins": "opposed", "J_meV": 0.02}, {"pair": "Cu–Cu", "distance_Å": 5.34, "neighbours": 4, "spins": "parallel", "J_meV": 1.23}, {"pair": "Cu–Cu", "distance_Å": 8.51, "neighbours": 2, "spins": "parallel", "J_meV": 3.7}, {"pair": "Ru–Ru", "distance_Å": 5.69, "neighbours": 8, "spins": "parallel", "J_meV": 2.08}, {"pair": "Ru–Ru", "distance_Å": 7.56, "neighbours": 4, "spins": "parallel", "J_meV": 1.76}]}, "structure": {"cell": {"a": 5.344, "c": 8.506}, "sites": [["Sr", "4d", 0, 0.5, 0.25], ["Cu", "2a", 0, 0, 0], ["Ru", "2b", 0, 0, 0.5], ["O", "4e", 0, 0, 0.2728], ["O", "8h", 0.1992, 0.3076, 0]], "relaxed_in": "r²SCAN+U (U = 3 eV on Cu)", "starting_structure": "a calculated one from the Open Quantum Materials Database"}, "ground_state": {"method": "r²SCAN+U", "program": "dft", "energy_above_hull_meV_per_atom": 15, "magnetic_order": "ferrimagnetic"}, "notes_on_the_results": {"notes": ["An oxide or a halide without a gap is often a false metal, whose couplings can be far from the real crystal's.", "In this calculation it is a metal. The moment on O1 (0.10 μB) counts as induced, and not as a spin. Induced moments are by Hirshfeld's partitioning.", "All of one atom's couplings add up to: Cu +21.0, Ru +32.0 meV. In such a sum each counts as positive where it favours this order. The model fades them out between 12 and 24 Å, and each sum is of the faded ones, though the chief couplings are given whole. In the model, parallel spins lie 10 meV per spin above this order, with the structure held.", "This order isn't quite stable in the model, but cooling it in UppASD finds nothing that is lower by a thousandth of its energy. But the DFT code, with all the couplings that its k-mesh gives and none faded out, warned that the order is unstable. So it is doubtful that the order holds, though the model keeps it.", "In a classical Monte Carlo (UppASD) it orders at 70 K, against 108 K in mean field. In two directions or three the order has next to no stiffness against a slow twist, since its couplings are weak there, or cancel. The Monte Carlo's figure then rests on what little holds the order together, and on the shape of the sample that was simulated, so it isn't given as a value. Whether and where the real crystal orders would also depend on quantum fluctuations and on the anisotropy, which is left out. In a ferrimagnet the Curie–Weiss temperature describes only the susceptibility far above the transition, and says little about the transition itself.", "Since this order isn't stable in the model, it has no magnons.", "The response is on a k-mesh of 729 points, with a smearing of 0.1 eV.", "A metal's distant couplings converge slowly. In our test on 142 metals of up to 16 atoms, by the force theorem, a k-mesh 1.5 times as fine, with the couplings faded out by 36 Å, changed the mean-field temperature by a median 1%. It changed those stiffnesses and magnon speeds that we would give as values by a median 3%, and one in ten by over 14%, and it reversed the order's stability against small turns in 9 of the metals.", "The remaining notes are on the crystal's structure and ground state.", "The crystal's relaxation began in space group P-1 with 10 atoms in the primitive cell, and ended within 0.03 Å of the higher symmetry of space group I4/m.", "The crystal comes out as a metal with its U, which suits insulators: a U favours moments, and an order of charges or orbitals that would open a gap can be missed.", "The ground state leaves out spin–orbit coupling, which is strong on Ru, and can change or remove the moments, and with them the order and any gap."]}, "run_times": {"this_property": ["r²SCAN single point (10 atoms, 5×5×5 k-mesh, spin-polarised, light settings): 50 s on 4 vCPUs (AMD EPYC).", "r²SCAN single point with exchange couplings (10 atoms, 9×9×9 k-mesh, spin-polarised): 16 min on 8 vCPUs (Intel Xeon).", "UppASD, classical Heisenberg Monte Carlo temperature scan with the model's ground state (2 spins and 954 couplings per cell, supercells of some thousands of spins): 6.5 min on 2 vCPUs (AMD EPYC).", "Together these used 2.4 vCPU-hours."]}}